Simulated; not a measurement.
{"material": "amorphous SiO₂/largely crystalline HfO₂ with an oxide layer of 50% Ga and 50% Sn", "family": "dipole layers between amorphous silica and largely crystalline hafnia", "design": {"dopant": "Sn", "codopant": "Ga", "share": 50}, "added_cations_1e14_per_cm2": {"Ga": 3.63, "Sn": 3.63}, "method": "Learned potentials made this structure. NEP89 quenched the two films, and PET-MAD relaxed them, and then, with every mass set to 25 u, melted the middle of the stack at 5000 K, held it at 3200 K for 4.5 ps, cooled it to 1400 K in 9 ps and then to 100 K, and relaxed it. r²SCAN at 500 eV (PAW, Γ point, dipole correction) then relaxed it for up to 12 steps, towards 0.12 eV/Å. Atoms tagged 0 stayed where the potentials put them, and those tagged 2 moved as one body. The undoped stacks' and crystalline oxides' values were calculated beforehand in the DFT code, with the same PAW files. A threshold shift is the vacuum step of a blank, which is the same stack with a layer of HfO₂, less this stack's.", "check_against_measurements": "This method missed its check: for six elements, differences between mean shifts were 0.32 V off, where 0.25 was allowed and predicting no change gives 0.44. That supports a large change's direction, and not its size. The other quantities are unchecked. No measured shift was compared for Ga. No measured shift was compared for Sn.", "limits": "There is no silicon channel, gate metal or fixed charge, and the layer was put at the interface by hand. The potentials have no explicit long-range electrostatics. PET-MAD's energies favour large dipoles more than r²SCAN's do, so it probably exaggerates differences between layers. The slab's free faces can set its gap. The melt's height is fixed by an assumed volume for each oxide, which the added thickness mostly repeats.", "note": "This is one small glass. Its step scatters from glass to glass by 0.6 to 1.2 V, depending on the layer, so only the mean of many is a prediction. A state's shares are as the DFT code divides it among the atoms, and another division would give other shares.", "zero_of_the_shifts": "The blank only adds HfO₂ to HfO₂, which should shift nothing, yet its vacuum step lies 0.26 ± 0.05 V from that of the stack with no layer, for an unknown cause. So the zero of these shifts is unsure by about that much, and those from the blank were mostly more negative than the measured ones.", "threshold_shift_of_all_cells_V": {"mean": 0.035, "standard_error": 0.071, "cells": 122, "mean_from_the_stack_with_no_layer": 0.296}, "r2SCAN": {"vacuum_step_hafnia_less_silica_eV": -1.405, "slab_gap_eV": 2.971, "highest_filled_state_shares": {"O": 0.96, "Si": 0.0, "Hf": 0.02, "Ga": 0.01, "Sn": 0.01}, "lowest_empty_state_shares": {"O": 0.56, "Si": 0.0, "Hf": 0.07, "Ga": 0.07, "Sn": 0.29}, "threshold_shift_V": -0.203, "largest_force_left_eV_per_angstrom": 0.086, "dopants": {"Ga": {"effective_coordination_number": 4.02, "oxygen_bond_angstrom": 1.872, "share_of_its_oxygens_on_Si": 0.0, "share_of_its_oxygens_on_Hf": 0.79}, "Sn": {"effective_coordination_number": 4.64, "oxygen_bond_angstrom": 2.023, "share_of_its_oxygens_on_Si": 0.11, "share_of_its_oxygens_on_Hf": 0.78}}, "Si_O_Si_bridges": 47, "oxygens_on_one_Si": 2, "O_O_bonds": 0}, "structure_from_the_learned_potentials": {"cell_angstrom": [10.5, 10.5, 29.0], "elements": "O O O Si O Si O Si O O O Si Si O Si O Si O O Si O O O Si Si O O O Si Si O Si O Si O Si O Si O Si O O Si O Si O O O O Si O O O O O O O O O O Si O Si O Si O O O O O Si O Hf Hf O Hf O O O O O O Hf O Hf Hf O Hf O Hf O O O O O Hf Hf Hf O O Hf O Hf O O O O Hf Hf O O O Hf O O O Hf O O Hf O O O Hf O O O O O O Hf O Hf O O O Hf O O Hf O O Hf O Ga Ga Sn O O O O O Sn O O O O Ga O O Ga O O Sn O Sn", "tags": "1110100110100011111010010000001110010101011001001011010100111100100011102221121221221211112211121112121211212121221211222122212121112122121212211111111111111111111111", "positions_angstrom": [[2.543, 5.781, 9.897], [3.67, 1.727, 11.89], [4.347, 0.335, 9.736], [3.048, 6.274, 8.457], [5.868, 5.949, 9.789], [3.704, 4.766, 5.992], [3.866, 1.414, 7.502], [4.25, 0.285, 11.356], [8.21, 8.881, 11.503], [5.513, 8.206, 5.377], [6.678, 5.047, 12.079], [8.765, 9.824, 6.31], [5.03, 0.634, 8.319], [2.208, 0.648, 5.553], [1.89, 8.841, 11.528], [5.79, 10.361, 11.766], [5.656, 7.324, 8.982], [9.884, 9.86, 9.831], [8.476, 1.742, 9.856], [8.962, 6.721, 6.501], [4.286, 6.175, 11.857], [8.94, 5.704, 7.781], [10.147, 10.12, 5.466], [2.737, 5.906, 11.502], [7.987, 1.631, 8.296], [7.657, 6.452, 5.53], [0.04, 3.918, 8.938], [5.44, 9.821, 7.428], [5.764, 9.775, 5.821], [8.961, 4.293, 8.577], [3.262, 9.622, 11.92], [6.556, 8.965, 11.396], [0.866, 1.302, 8.95], [3.611, 1.467, 5.902], [2.461, 5.691, 5.389], [5.394, 5.25, 11.148], [8.666, 0.412, 7.5], [9.159, 2.043, 11.309], [1.766, 6.825, 7.636], [0.798, 10.193, 9.084], [6.324, 6.992, 7.575], [8.226, 4.532, 9.986], [3.321, 3.188, 11.229], [6.371, 1.542, 8.369], [6.106, 6.777, 5.969], [9.155, 0.664, 12.123], [8.414, 3.063, 7.647], [5.112, 5.533, 5.566], [4.376, 0.841, 16.484], [1.471, 6.856, 6.027], [6.222, 8.566, 9.848], [8.379, 8.665, 14.243], [4.819, 0.511, 5.225], [2.454, 3.01, 9.88], [8.879, 8.308, 6.906], [4.767, 3.797, 10.822], [3.632, 4.993, 7.612], [3.628, 3.132, 5.58], [1.812, 9.263, 9.952], [0.195, 2.518, 11.122], [9.567, 9.766, 11.425], [7.441, 5.73, 14.584], [1.202, 9.896, 5.972], [1.726, 8.403, 5.492], [8.191, 4.692, 11.602], [1.096, 9.805, 7.576], [4.09, 7.516, 8.656], [7.354, 10.024, 5.493], [8.466, 3.203, 12.185], [0.434, 9.275, 12.173], [0.887, 2.739, 9.674], [10.402, 6.494, 5.759], [4.171, 9.341, 23.341], [9.428, 9.336, 23.353], [5.318, 0.588, 23.775], [3.144, 9.193, 19.6], [9.982, 2.336, 17.969], [0.391, 2.336, 21.956], [1.102, 8.397, 16.133], [5.643, 5.84, 21.956], [5.314, 4.091, 23.77], [4.356, 7.558, 19.828], [4.167, 5.838, 23.34], [8.174, 2.336, 21.77], [3.443, 2.31, 19.735], [1.509, 0.588, 22.238], [4.274, 4.207, 20.123], [0.226, 7.648, 17.889], [9.504, 9.531, 17.808], [8.478, 5.792, 19.7], [0.394, 9.338, 21.958], [8.169, 5.84, 21.769], [9.599, 0.566, 19.829], [7.05, 4.039, 20.127], [1.876, 0.679, 20.118], [1.504, 7.587, 22.234], [5.797, 0.822, 17.83], [0.683, 0.613, 18.481], [7.019, 7.505, 20.007], [2.878, 0.593, 23.713], [8.14, 9.11, 16.122], [0.071, 7.582, 23.768], [3.114, 5.878, 19.671], [5.313, 7.588, 23.771], [7.198, 0.48, 16.158], [9.562, 4.012, 19.938], [8.132, 0.588, 23.731], [5.797, 7.499, 18.238], [4.168, 2.338, 23.342], [1.788, 7.442, 20.078], [2.916, 5.834, 21.751], [9.825, 5.584, 18.015], [1.505, 4.086, 22.235], [2.922, 9.349, 21.753], [1.524, 9.276, 18.429], [5.649, 9.341, 21.961], [8.432, 2.275, 19.692], [9.335, 7.346, 16.429], [2.874, 4.089, 23.709], [9.426, 2.334, 23.352], [0.389, 5.835, 21.952], [9.478, 7.629, 19.559], [8.128, 7.589, 23.726], [6.759, 4.089, 22.252], [0.07, 4.085, 23.77], [4.944, 2.666, 18.312], [2.921, 2.336, 21.752], [2.503, 9.836, 14.498], [2.874, 7.59, 23.703], [7.06, 0.652, 20.121], [8.284, 9.415, 19.617], [7.082, 5.574, 18.138], [9.423, 5.834, 23.352], [6.765, 9.405, 18.219], [8.127, 4.087, 23.726], [8.178, 9.346, 21.77], [8.169, 5.703, 16.35], [0.075, 0.585, 23.773], [4.298, 0.409, 19.35], [6.763, 0.589, 22.255], [3.494, 6.65, 15.346], [5.648, 2.338, 21.962], [6.758, 7.589, 22.253], [1.897, 5.647, 17.854], [2.982, 1.992, 16.477], [5.683, 4.268, 18.847], [0.583, 4.054, 18.511], [6.172, 7.827, 12.454], [4.553, 5.663, 17.962], [8.739, 3.795, 15.93], [9.033, 5.962, 12.138], [4.084, 8.602, 17.57], [8.67, 1.9, 16.294], [1.452, 0.9, 16.541], [1.765, 4.2, 20.131], [1.951, 7.257, 11.924], [9.632, 0.303, 15.382], [3.296, 5.281, 16.498], [7.412, 2.204, 17.954], [3.08, 3.65, 15.822], [0.866, 10.148, 15.307], [6.794, 7.557, 16.47], [2.499, 4.369, 12.071], [7.804, 7.084, 13.263], [2.08, 2.505, 18.25], [3.108, 8.493, 15.809]]}, "structure_after_r2SCAN": {"cell_angstrom": [10.5, 10.5, 29.0], "elements": "O O O Si O Si O Si O O O Si Si O Si O Si O O Si O O O Si Si O O O Si Si O Si O Si O Si O Si O Si O O Si O Si O O O O Si O O O O O O O O O O Si O Si O Si O O O O O Si O Hf Hf O Hf O O O O O O Hf O Hf Hf O Hf O Hf O O O O O Hf Hf Hf O O Hf O Hf O O O O Hf Hf O O O Hf O O O Hf O O Hf O O O Hf O O O O O O Hf O Hf O O O Hf O O Hf O O Hf O Ga Ga Sn O O O O O Sn O O O O Ga O O Ga O O Sn O Sn", "tags": "1110100110100011111010010000001110010101011001001011010100111100100011102221121221221211112211121112121211212121221211222122212121112122121212211111111111111111111111", "positions_angstrom": [[2.549, 5.757, 9.89], [3.675, 1.67, 11.881], [4.397, 0.291, 9.755], [3.048, 6.274, 8.457], [5.823, 5.831, 9.736], [3.704, 4.766, 5.992], [3.866, 1.414, 7.502], [4.262, 0.216, 11.377], [8.226, 8.857, 11.612], [5.513, 8.206, 5.377], [6.683, 5.041, 12.096], [8.765, 9.824, 6.31], [5.03, 0.634, 8.319], [2.208, 0.648, 5.553], [1.878, 8.798, 11.523], [5.762, 10.225, 11.844], [5.652, 7.257, 9.004], [9.871, 9.811, 9.843], [8.483, 1.726, 9.854], [8.962, 6.721, 6.501], [4.308, 6.155, 11.833], [8.94, 5.704, 7.781], [10.147, 10.12, 5.466], [2.753, 5.874, 11.491], [7.987, 1.631, 8.296], [7.657, 6.452, 5.53], [0.04, 3.918, 8.938], [5.44, 9.821, 7.428], [5.764, 9.775, 5.821], [8.961, 4.293, 8.577], [3.222, 9.6, 11.951], [6.581, 8.836, 11.54], [0.839, 1.277, 8.989], [3.611, 1.467, 5.902], [2.461, 5.691, 5.389], [5.402, 5.195, 11.143], [8.666, 0.412, 7.5], [9.158, 2.025, 11.309], [1.766, 6.825, 7.636], [0.782, 10.163, 9.091], [6.324, 6.992, 7.575], [8.244, 4.549, 9.996], [3.329, 3.138, 11.235], [6.371, 1.542, 8.369], [6.106, 6.777, 5.969], [9.188, 0.648, 12.122], [8.414, 3.063, 7.647], [5.112, 5.533, 5.566], [4.707, 0.491, 16.897], [1.471, 6.856, 6.027], [6.227, 8.398, 9.998], [8.533, 8.371, 14.577], [4.819, 0.511, 5.225], [2.451, 2.982, 9.89], [8.879, 8.308, 6.906], [4.785, 3.732, 10.859], [3.632, 4.993, 7.612], [3.628, 3.132, 5.58], [1.806, 9.231, 9.949], [0.184, 2.542, 11.134], [9.57, 9.73, 11.443], [7.798, 5.466, 14.808], [1.202, 9.896, 5.972], [1.726, 8.403, 5.492], [8.198, 4.671, 11.613], [1.096, 9.805, 7.576], [4.09, 7.516, 8.656], [7.354, 10.024, 5.493], [8.429, 3.169, 12.172], [0.437, 9.229, 12.178], [0.877, 2.732, 9.681], [10.402, 6.494, 5.759], [4.572, 8.924, 23.754], [9.829, 8.919, 23.766], [5.719, 0.171, 24.188], [3.492, 8.786, 20.009], [10.349, 1.942, 18.328], [0.793, 1.919, 22.369], [1.451, 8.033, 16.516], [6.045, 5.423, 22.369], [5.715, 3.674, 24.183], [4.734, 7.162, 20.213], [4.568, 5.42, 23.753], [8.575, 1.919, 22.183], [3.82, 1.9, 20.153], [1.91, 0.171, 22.651], [4.648, 3.812, 20.533], [0.554, 7.219, 18.222], [9.835, 9.12, 18.192], [8.835, 5.382, 20.077], [0.796, 8.921, 22.371], [8.57, 5.423, 22.182], [9.98, 0.162, 20.222], [7.423, 3.635, 20.522], [2.256, 0.264, 20.514], [1.905, 7.17, 22.647], [6.138, 0.408, 18.228], [1.046, 0.187, 18.884], [7.401, 7.094, 20.404], [3.279, 0.176, 24.127], [8.439, 8.717, 16.494], [0.472, 7.165, 24.181], [3.48, 5.482, 20.093], [5.715, 7.171, 24.184], [7.528, 0.081, 16.558], [9.939, 3.603, 20.326], [8.533, 0.171, 24.144], [6.152, 7.097, 18.642], [4.57, 1.92, 23.756], [2.196, 7.046, 20.534], [3.318, 5.417, 22.164], [10.151, 5.162, 18.361], [1.906, 3.669, 22.649], [3.324, 8.932, 22.166], [1.856, 8.839, 18.852], [6.05, 8.924, 22.374], [8.805, 1.86, 20.106], [9.661, 6.953, 16.743], [3.275, 3.672, 24.122], [9.827, 1.917, 23.766], [0.79, 5.418, 22.366], [9.853, 7.202, 19.92], [8.53, 7.172, 24.139], [7.16, 3.672, 22.665], [0.472, 3.668, 24.184], [5.338, 2.253, 18.754], [3.322, 1.919, 22.165], [2.839, 9.449, 14.846], [3.276, 7.173, 24.116], [7.448, 0.231, 20.535], [8.654, 9.0, 20.009], [7.42, 5.195, 18.513], [9.824, 5.417, 23.765], [7.128, 8.984, 18.609], [8.529, 3.67, 24.139], [8.579, 8.929, 22.183], [8.444, 5.347, 16.621], [0.476, 0.168, 24.186], [4.67, -0.004, 19.765], [7.164, 0.172, 22.668], [3.869, 6.306, 15.769], [6.049, 1.921, 22.375], [7.16, 7.172, 22.666], [2.213, 5.336, 18.274], [3.311, 1.639, 16.906], [6.047, 3.876, 19.254], [0.942, 3.664, 18.901], [6.282, 7.739, 12.681], [4.887, 5.258, 18.361], [8.934, 3.402, 16.286], [9.044, 5.907, 12.213], [4.442, 8.237, 17.962], [8.995, 1.508, 16.697], [1.826, 0.485, 16.953], [2.128, 3.807, 20.524], [1.96, 7.216, 11.923], [9.975, -0.066, 15.768], [3.608, 4.948, 16.922], [7.789, 1.752, 18.371], [3.31, 3.314, 16.281], [1.212, 9.783, 15.695], [7.107, 7.148, 16.829], [2.527, 4.34, 12.072], [7.869, 6.896, 13.501], [2.446, 2.102, 18.676], [3.457, 8.153, 16.198]]}, "run_times": ["melt and quench of 2 cells with the learned potential PET-MAD, 64 runs (166 atoms): 2,485 to 5,979 s each on 4 vCPUs (AMD EPYC, Intel Xeon).", "r²SCAN relaxation, 128 runs (166 atoms): 150 to 1,558 s each on 16 vCPUs (AMD EPYC, Intel Xeon).", "HSE06 single point, 4 runs (166 atoms): 434 to 637 s each on 16 vCPUs (AMD EPYC)."]}